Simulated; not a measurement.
{"formula": "NiIr2Zn8", "space_group": "Immm", "property": "electric field gradients and quadrupole couplings", "method": {"name": "r²SCAN", "program": "our DFT code", "known_error": "These runs use's own PAW data, which differ from the ground state's."}, "notes": ["The gradients are for atoms at rest. Vzz is the tensor's principal value of largest size. A coupling is the size of eQVzz/h, for the isotope's tabulated quadrupole moment Q (Stone, IAEA, INDC(NDS)-0833, 2021). A site's number counts its element's sites in the structure's order.", "Spin–orbit coupling is left out, which can move the gradients at and beside Ir. In our tests it moved some heavy elements' by next to nothing, and Bi's in Bi₂Se₃ by over half."], "caution": "Some of these results are doubtful; see the notes after them.", "structure": {"cell": {"a": 4.122, "b": 6.899, "c": 10.706}, "sites": [["Ni", "2a", 0, 0, 0], ["Ir", "4i", 0, 0, 0.2842], ["Zn", "4h", 0, 0.1817, 0.5], ["Zn", "4j", 0.5, 0, 0.1347], ["Zn", "8l", 0, 0.2973, 0.144]], "relaxed_in": "r²SCAN", "starting_structure": "a calculated one from the Alexandria database"}, "values": {"sites": {"Ni": {"Vzz_1e21_V_per_m2": 1.15, "asymmetry": 0.42, "isotope": "61Ni", "quadrupole_coupling_size_MHz": 4.5, "highest_NQR_line_MHz": 2.32}, "Ir": {"Vzz_1e21_V_per_m2": 17.4, "asymmetry": 1.0, "isotope": "191Ir", "quadrupole_coupling_size_MHz": 344, "highest_NQR_line_MHz": 198}, "Zn1": {"Vzz_1e21_V_per_m2": -6.47, "asymmetry": 0.42, "isotope": "67Zn", "quadrupole_coupling_size_MHz": 19.1, "highest_NQR_line_MHz": 5.55}, "Zn2": {"Vzz_1e21_V_per_m2": 8.14, "asymmetry": 0.56, "isotope": "67Zn", "quadrupole_coupling_size_MHz": 24.0, "highest_NQR_line_MHz": 6.83}, "Zn3": {"Vzz_1e21_V_per_m2": 3.75, "asymmetry": 0.48, "isotope": "67Zn", "quadrupole_coupling_size_MHz": 11.1, "highest_NQR_line_MHz": 3.18}}}, "ground_state": {"method": "r²SCAN", "program": "our DFT code", "energy_above_hull_meV_per_atom": 66, "magnetic_order": "none"}, "notes_on_the_results": {"notes": ["By Löwdin's projections in our DFT code, Ir's d orbitals hold 8.69 electrons, and dxy + dx²−y² − (dxz + dyz)/2 − dz² is −0.07, with z along the axis of Vzz. These counts move charge from anions to cations, so they compare only between sites with like neighbours, and to about 0.03 electron. A positive imbalance makes Vzz more positive, but uneven p orbitals, which aren't counted, often outweigh it.", "The gradient at Ir is less sure than the known error says.", "The gradient at Ni is less sure than the known error says. In our repeats of gradients over 0.3 × 10²¹ V/m² that passed our other checks, our DFT code's and VASP's sizes differed by over a quarter at 17 of 48 sites of Ni, against 4% of the sites of most other elements.", "At Ni, Zn1, Zn2 and Zn3, a coarser mesh of k-points may change the gradient by up to a quarter, or by 0.04 × 10²¹ V/m² where it is small.", "Where the asymmetry is near 1, Vzz's sign and axis say little."]}, "run_times": {"this_property": ["Our DFT code, r²SCAN single point with electric field gradients (11 atoms, 1,296 k-points): 78 s on 4 vCPUs (Intel Xeon).", "Our DFT code, r²SCAN single point with electric field gradients on a coarser k-mesh as a check (11 atoms, 576 k-points): 21 s on 4 vCPUs (Intel Xeon).", "Our DFT code, r²SCAN single point (11 atoms, 576 k-points): 53 s on 4 vCPUs (AMD EPYC).", "Together these used 10 vCPU-minutes."]}}